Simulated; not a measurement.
{"formula": "TlSc(CO3)2", "space_group": "C2/c", "property": "refractive index and optical absorption", "method": {"name": "r²SCAN by independent particles, moved to HSE06's gap, without excitons, local fields, phonons or spin–orbit coupling", "program": "dft", "known_error": "In our tests on 54 crystals with direct gaps over 1.2 eV, it missed the refractive index measured below the gap by 3% on average, while Abbe numbers were about a quarter too high, and absorption near the edge was often only half the measured."}, "notes": ["Local fields, which are strong in a molecule or a molecular ion, would lower the index most along its bonds, and can halve the birefringence, though they hardly changed a carbonate's. If p, d or f levels of Tl form a band edge, spin–orbit coupling mixes them, which can brighten a weak or forbidden transition, though not one that parity forbids, and can shrink the spread between polarisations.", "Coordinates of k are in the reciprocal axes of the conventional cell.", "The remaining notes are on the crystal's structure and ground state.", "The gap in r²SCAN is typically 20 to 30% too narrow, by our tests."], "values": {"refractive_index_at_long_wavelengths": 1.82, "electronic_permittivity": 3.32, "refractive_index_at_589_nm": 1.85, "refractive_index_at_589_nm_by_polarisation": {"at 30° from c": 1.76, "along b": 1.89, "at 47° from a": 1.91}, "birefringence_at_long_wavelengths": 0.148, "birefringence_at_589_nm": 0.156, "abbe_number": 36, "onset_of_direct_absorption_at_1_per_μm_eV": 5.65, "onset_above_band_gap_eV": 0.33, "onset_of_direct_absorption_at_10_per_μm_eV": 6.05, "direct_absorption_at_589_nm_per_μm": 0, "efficiency_of_an_ideal_solar_cell_0.5_μm_thick_by_direct_absorption_percent": 0.0}, "structure": {"cell": {"a": 8.456, "b": 9.612, "c": 6.788, "beta": 107.39}, "sites": [["Tl", "4e", 0, 0.1003, 0.25], ["Sc", "4e", 0, 0.6639, 0.25], ["C", "8f", 0.2018, 0.3882, 0.2119], ["O", "8f", 0.0852, 0.3306, 0.0682], ["O", "8f", 0.163, 0.1781, 0.7056], ["O", "8f", 0.1837, 0.4894, 0.7753]], "relaxed_in": "r²SCAN", "starting_structure": "a calculated one from the Alexandria database"}, "ground_state": {"method": "r²SCAN", "program": "dft", "energy_above_hull_meV_per_atom": 0, "magnetic_order": "none"}, "notes_on_the_results": {"notes": ["Every transition is moved up by 1.13 eV, which makes the least direct gap 5.53 eV, as in HSE06. The band gap in HSE06 is 5.32 eV, and without phonons nothing is absorbed between the two.", "The transition across r²SCAN's least direct gap, at the zone-boundary point k = (0, 1, 0), is forbidden or nearly so: its Kane energy 2|p|²/m is under 0.01 eV. The first transition at that point whose mean Kane energy is 1 eV or more lies 0.57 eV higher.", "Some polarisation reaches 1 per μm at 5.60 eV, and at 5.70 eV all of them do, a spread of 0.11 eV. The first polarisation lies at 35° from c and the last at 27° from a, 80° apart.", "Up to 13 eV, the mean ε₂, smoothed by 0.1 eV, has peaks of 5.1 at 7.5 eV and 4.3 at 9.3 eV.", "Spin–orbit coupling, which is left out, narrows the band gap by 0.08 eV, but hardly changes the least direct one.", "The onsets share the error of HSE06's gap. In our tests on crystals other than halides to which it gave 4 to 6 eV, HSE06 missed 14 measured band gaps by 0.4 eV on average, nearly always too narrow, and 28 edges of absorption by as much, either way."]}, "run_times": {"this_property": ["HSE06 single point with band energies (20 atoms, 18 k-points, bands at 4 k-points): 11 s on 16 vCPUs (AMD EPYC).", "r²SCAN single point with independent-particle optics (20 atoms, 75 k-points, 136 bands, k·p interpolation between the k-points): 53 s on 4 vCPUs (Intel Xeon).", "r²SCAN single point with independent-particle optics (20 atoms, 75 k-points, 1 k-point for the optics, 44 empty bands): 25 s on 4 vCPUs (Intel Xeon).", "Together these used 8.1 vCPU-minutes."]}}